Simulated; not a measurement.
{"formula": "BaCl2", "space_group": "Fm-3m", "property": "band gap under pressure", "method": {"name": "r²SCAN+rVV10, from cells of slightly less and more volume with the shape and atoms relaxed, at 0 K", "program": "dft", "known_error": "In our tests of r²SCAN on nine mostly stiff crystals without moments, the gap's dE/d ln V was on average 1.0 eV from the measured one and its dE/dP 7 meV per GPa, though a soft crystal's error per GPa can be many times that."}, "notes": ["The remaining notes are on the crystal's structure and ground state.", "A real form can lie above another if it is made at high pressure or temperature. DFT can also misrank two forms, as r²SCAN puts rutile above anatase, and hcp Co above bcc.", "The gap of a halide in r²SCAN+rVV10 is typically 25 to 35% too narrow, by our tests."], "caution": "Some of these results are doubtful; see the notes after them.", "values": {"gap_slope_with_pressure_meV_per_GPa": 15.1, "gap_slope_with_log_volume_eV": -0.52, "least_direct_gap_slope_with_log_volume_eV": -0.52, "hydrostatic_bulk_modulus_GPa": 34.4}, "measured": ["Measured on BaCl2 (Pnma): bulk modulus 47.2 GPa."], "structure": {"cell": {"a": 7.291}, "sites": [["Ba", "4a", 0, 0, 0], ["Cl", "8c", 0.25, 0.25, 0.25]], "relaxed_in": "r²SCAN+rVV10", "starting_structure": "a measured one from the Crystallography Open Database"}, "ground_state": {"method": "r²SCAN+rVV10", "program": "dft", "energy_above_hull_meV_per_atom": 15, "band_gap_eV": 5.98, "magnetic_order": "none"}, "notes_on_the_results": {"notes": ["With 2% less and more volume (steps of 0.02 in ln V), and the shape and atoms relaxed, the pressure changes by +0.72 and −0.66 GPa, which is a bulk modulus of 34.4 GPa.", "The r²SCAN+rVV10 gap changes by +10 meV when squeezed and by −11 meV when stretched, so dE/d ln V is −0.52 eV and dE/dP is 15.1 meV per GPa.", "The gap stays direct, so the least direct gap has nearly the same slope.", "A slope of under 1 eV in the volume is within the method's error, so even its sign is unsure.", "The remaining notes are on the crystal's structure and ground state.", "The crystal lies 15 meV per atom above another structure of this formula, a measured one (COD 1528836) in space group Pnma."]}, "run_times": {"this_property": ["r²SCAN+rVV10 relaxation in a fixed cell, 3 runs (3 atoms, 7×7×7 k-mesh, 1 step): 4 to 7 s each on 4 vCPUs (AMD EPYC), summing to 17 s.", "r²SCAN+rVV10 single point with band energies, 3 runs (3 atoms, 5×5×5 k-mesh): from 5 s (bands at 22 k-points) to 6 s (bands at 21 k-points) on 4 vCPUs (AMD EPYC), summing to 17 s.", "Together these used 2.3 vCPU-minutes."]}}